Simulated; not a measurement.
{"formula": "NbCoRuZn", "space_group": "F-43m", "property": "Mössbauer parameters", "of": {"nucleus": "99Ru"}, "method": {"name": "r²SCAN", "program": "dft", "known_error": "In our tests its isomer shifts missed 11 measured ones by 0.06 mm/s on average, of a range of 1.9."}, "notes": ["The parameters are for atoms at rest. Velocities are for the γ ray of 89.4 keV. The coupling is eQVzz, for the excited level's tabulated quadrupole moment Q of +231 mb (Stone, IAEA, INDC(NDS)-0833, 2021).", "The hyperfine field rests on the calculated magnetic order, leaves out its orbital and dipolar parts, which can be as large, and isn't given as a value. In our tests on two oxides, with parallel spins, it was 0.9 and 2.9 times the measured one.", "The isomer shift is against Ru metal, from the density at the nucleus by a straight line that is fitted to the measured shifts of 11 sites. Four of those are complex ions, which we calculated in salts of our own choice. We haven't compared this nucleus's calculated couplings with measured ones.", "The gradients are those of the magnetic state, whose order, uneven filling of the orbitals or slight distortion can give a site a gradient or an asymmetry that the structure's symmetry forbids.", "The remaining notes are on the crystal's structure and ground state.", "r²SCAN puts the magnetic metals Cr, Fe and Co too low in energy beside many of their compounds, so one that has been made can seem unstable, most of all where that element is among its competing phases.", "r²SCAN can give a metal moments that are too large, or that the real one lacks, and can choose the wrong order."], "structure": {"cell": {"a": 6.033}, "sites": [["Nb", "4a", 0, 0, 0], ["Co", "4c", 0.25, 0.25, 0.25], ["Ru", "4d", 0.75, 0.75, 0.75], ["Zn", "4b", 0.5, 0.5, 0.5]], "relaxed_in": "r²SCAN", "starting_structure": "a calculated one from the Open Quantum Materials Database"}, "values": {"sites": {"Ru": {"isomer_shift_mm_per_s": -0.17, "quadrupole_coupling_mm_per_s": 0.0, "Vzz_1e21_V_per_m2": -0.019, "asymmetry": 0, "Vzz_axis": "along ⟨100⟩", "contact_hyperfine_field_T": null}}}, "ground_state": {"method": "r²SCAN", "program": "dft", "energy_above_hull_meV_per_atom": 25, "magnetic_order": "antiferromagnetic"}, "notes_on_the_results": {"notes": ["At Ru the calculation gives a contact hyperfine field of size 9.1 T.", "By Löwdin's projections, Ru's d orbitals hold 7.58 electrons, and dxy + dx²−y² − (dxz + dyz)/2 − dz² is 0.00, with z along the axis of Vzz. These counts move charge from anions to cations, so they compare only between sites with like neighbours, and to about 0.03 electron. A positive imbalance makes Vzz more positive, but uneven p orbitals, which aren't counted, often outweigh it.", "The structure's symmetry would allow no gradient at Ru, but the magnetic order, or a distortion too slight to be shown, breaks that symmetry."]}, "run_times": {"this_property": ["r²SCAN single point with electric field gradients, 2 runs (8 atoms, spin-polarised): 1.8 min (1,694 k-points) and 2.4 min (3,528 k-points) on 16 vCPUs (AMD EPYC).", "r²SCAN single point (8 atoms, 2,048 k-points, spin-polarised): 1.8 min on 16 vCPUs (AMD EPYC).", "Together these used 95 vCPU-minutes."]}}